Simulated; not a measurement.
{"material": "amorphous SiO₂/largely crystalline HfO₂ with an oxide layer of 75% Ta and 25% Li", "family": "dipole layers between amorphous silica and largely crystalline hafnia", "design": {"dopant": "Li", "codopant": "Ta", "share": 75}, "added_cations_1e14_per_cm2": {"Li": 1.81, "Ta": 5.44}, "method": "Learned potentials made this structure. NEP89 quenched the two films, and PET-MAD relaxed them, and then, with every mass set to 25 u, melted the middle of the stack at 5000 K, held it at 3200 K for 4.5 ps, cooled it to 1400 K in 9 ps and then to 100 K, and relaxed it. r²SCAN at 500 eV (PAW, Γ point, dipole correction) then relaxed it for up to 12 steps, towards 0.12 eV/Å. Atoms tagged 0 stayed where the potentials put them, and those tagged 2 moved as one body. The undoped stacks' and crystalline oxides' values were calculated beforehand in the DFT code, with the same PAW files. A threshold shift is the vacuum step of a blank, which is the same stack with a layer of HfO₂, less this stack's.", "check_against_measurements": "This method missed its check: for six elements, differences between mean shifts were 0.32 V off, where 0.25 was allowed and predicting no change gives 0.44. That supports a large change's direction, and not its size. The other quantities are unchecked. No measured shift was compared for Li.", "limits": "There is no silicon channel, gate metal or fixed charge, and the layer was put at the interface by hand. The potentials have no explicit long-range electrostatics. PET-MAD's energies favour large dipoles more than r²SCAN's do, so it probably exaggerates differences between layers. The slab's free faces can set its gap. The melt's height is fixed by an assumed volume for each oxide, which the added thickness mostly repeats.", "note": "This is one small glass. Its step scatters from glass to glass by 0.6 to 1.2 V, depending on the layer, so only the mean of many is a prediction. A state's shares are as the DFT code divides it among the atoms, and another division would give other shares.", "zero_of_the_shifts": "The blank only adds HfO₂ to HfO₂, which should shift nothing, yet its vacuum step lies 0.26 ± 0.05 V from that of the stack with no layer, for an unknown cause. So the zero of these shifts is unsure by about that much, and those from the blank were mostly more negative than the measured ones.", "threshold_shift_of_all_cells_V": {"mean": -0.517, "standard_error": 0.08, "cells": 126, "mean_from_the_stack_with_no_layer": -0.257}, "r2SCAN": {"vacuum_step_hafnia_less_silica_eV": -1.893, "slab_gap_eV": 2.631, "highest_filled_state_shares": {"O": 0.93, "Si": 0.05, "Hf": 0.0, "Li": 0.02, "Ta": 0.0}, "lowest_empty_state_shares": {"O": 0.33, "Si": 0.0, "Hf": 0.1, "Li": 0.0, "Ta": 0.58}, "threshold_shift_V": 0.344, "largest_force_left_eV_per_angstrom": 0.096, "dopants": {"Li": {"effective_coordination_number": 2.64, "oxygen_bond_angstrom": 1.941, "share_of_its_oxygens_on_Si": 0.2, "share_of_its_oxygens_on_Hf": 0.6}, "Ta": {"effective_coordination_number": 4.72, "oxygen_bond_angstrom": 1.929, "share_of_its_oxygens_on_Si": 0.19, "share_of_its_oxygens_on_Hf": 0.58}}, "Si_O_Si_bridges": 45, "oxygens_on_one_Si": 6, "O_O_bonds": 0}, "structure_from_the_learned_potentials": {"cell_angstrom": [10.5, 10.5, 29.0], "elements": "O O Si O O O O O O O Si O O O Si Si O O Si Si O O Si Si O O Si O Si Si O Si Si Si Si Si O Si Si O Si O Si O O O O O Si O O O O O O Si O O O O O O O Si O O Si O O O O O Hf O O Hf O O O O O Hf Hf Hf O Hf O O O O Hf O O O Hf O O Hf Hf O O O O O O O Hf O O O Hf Hf Hf O O O O O O O O Hf O O O Hf Hf Hf O Hf O Hf O O Hf O O O O Hf Hf Hf O O Li O O O Li Ta Ta O Ta Ta Ta O O O O O O O O O O Ta O O", "tags": "010111010010110100001001011111000111000000000101000011110111110111111000211212212211112222212211112211211212211121122121221121121222211211221221111111111111111111111111", "positions_angstrom": [[8.918, 8.432, 8.234], [3.373, 0.705, 11.948], [9.775, 1.052, 7.001], [8.013, 10.351, 9.937], [6.912, 8.086, 10.15], [5.666, 0.768, 10.885], [4.837, 8.443, 7.832], [9.474, 6.82, 12.89], [6.283, 1.078, 8.448], [0.777, 1.049, 6.414], [6.303, 8.083, 11.692], [5.702, 6.305, 5.404], [0.428, 0.427, 11.003], [4.816, 6.505, 9.78], [7.134, 6.383, 6.276], [2.908, 1.017, 13.448], [3.78, 4.45, 5.149], [2.109, 9.531, 5.289], [1.842, 8.138, 6.13], [5.511, 2.351, 7.803], [6.323, 8.073, 15.664], [2.535, 3.349, 7.103], [4.111, 5.93, 5.8], [8.784, 3.496, 10.289], [6.579, 3.515, 7.58], [3.345, 10.261, 14.332], [0.416, 1.511, 9.796], [3.314, 5.669, 11.687], [9.154, 8.294, 12.328], [8.312, 8.782, 9.68], [4.159, 5.885, 7.424], [8.142, 3.76, 7.302], [2.794, 3.078, 8.672], [10.466, 0.409, 12.551], [2.088, 4.727, 11.225], [9.917, 5.397, 12.252], [8.94, 2.442, 6.701], [2.239, 0.499, 5.987], [9.228, 8.556, 6.644], [8.087, 7.658, 5.874], [5.133, 6.892, 8.267], [8.111, 5.044, 6.277], [3.501, 2.99, 5.838], [4.367, 2.756, 8.872], [4.866, 2.257, 6.328], [10.255, 2.845, 10.433], [2.849, 6.98, 5.481], [5.549, 4.222, 11.241], [3.508, 9.333, 8.162], [3.264, 0.193, 7.268], [6.653, 6.576, 7.819], [2.259, 8.384, 7.699], [7.578, 8.602, 12.592], [0.681, 5.579, 11.266], [10.268, 4.513, 13.548], [4.389, 10.309, 11.058], [0.204, 7.961, 6.187], [2.36, 4.269, 9.678], [7.643, 2.372, 10.477], [5.819, 6.627, 12.15], [4.99, 9.024, 11.826], [9.188, 1.306, 12.937], [8.663, 4.085, 8.813], [6.924, 1.028, 9.944], [3.614, 9.818, 9.708], [9.446, 8.316, 10.738], [4.888, 5.633, 11.188], [1.868, 1.819, 9.18], [8.676, 4.637, 11.46], [9.102, 10.183, 6.392], [2.8, 1.732, 5.056], [9.939, 0.973, 8.621], [10.38, 7.897, 23.517], [5.138, 10.187, 20.125], [7.327, 4.73, 17.982], [6.88, 2.649, 23.52], [1.328, 2.656, 19.57], [1.633, 3.942, 23.892], [3.38, 1.174, 22.13], [5.15, 7.672, 20.376], [10.378, 9.148, 21.934], [3.38, 2.648, 23.518], [3.585, 3.406, 16.207], [10.321, 9.096, 19.826], [8.602, 10.312, 20.265], [8.503, 6.374, 18.319], [8.63, 1.503, 23.944], [3.38, 6.424, 22.132], [6.881, 6.424, 22.132], [8.628, 9.192, 23.892], [8.63, 5.311, 22.419], [6.669, 1.882, 19.208], [10.381, 6.426, 22.128], [1.629, 1.501, 23.942], [1.842, 0.972, 18.641], [6.654, 7.305, 18.207], [1.658, 10.205, 20.306], [10.394, 4.027, 19.868], [3.38, 7.898, 23.519], [5.13, 1.502, 23.943], [1.528, 7.726, 19.572], [8.858, 9.287, 15.754], [10.379, 1.175, 22.131], [5.134, 4.532, 20.122], [8.065, 1.283, 16.563], [5.13, 6.752, 23.944], [5.126, 6.857, 16.833], [6.879, 9.147, 21.935], [10.379, 3.899, 21.937], [7.381, 3.265, 14.443], [6.765, 8.684, 19.841], [8.481, 0.99, 18.528], [6.881, 7.896, 23.519], [10.455, 5.446, 18.469], [9.895, 8.219, 18.026], [5.126, 3.942, 23.892], [8.626, 3.944, 23.894], [1.851, 4.242, 15.408], [6.88, 1.174, 22.132], [3.68, 1.844, 19.346], [8.632, 6.751, 23.944], [5.13, 0.061, 22.419], [8.604, 7.741, 19.973], [2.821, 4.456, 17.96], [3.38, 3.898, 21.934], [3.311, 3.723, 19.826], [6.998, 3.806, 19.69], [1.629, 0.062, 22.416], [1.768, 5.109, 20.282], [5.13, 5.312, 22.42], [5.129, 9.192, 23.892], [8.628, 0.063, 22.419], [6.88, 3.897, 21.936], [5.111, 10.424, 16.438], [5.14, 0.89, 18.273], [1.628, 9.192, 23.89], [9.004, 2.745, 19.296], [8.565, 5.084, 20.289], [3.38, 9.146, 21.935], [10.38, 2.648, 23.52], [3.509, 8.624, 19.882], [1.629, 5.312, 22.42], [1.629, 6.751, 23.944], [3.304, 9.878, 18.229], [6.8, 3.982, 12.524], [5.142, 2.577, 17.109], [10.419, 0.257, 18.462], [7.056, 0.327, 14.419], [6.51, 3.879, 16.354], [1.066, 3.257, 14.102], [8.38, 1.802, 14.676], [1.317, 6.837, 16.696], [10.198, 8.056, 16.238], [1.85, 6.216, 18.315], [6.941, 9.78, 15.954], [1.252, 9.361, 16.056], [10.172, 9.372, 13.019], [6.988, 9.988, 18.099], [3.172, 2.389, 14.291], [3.659, 6.999, 18.37], [1.856, 3.526, 12.304], [10.188, 2.386, 15.13], [3.739, 8.07, 16.027], [4.828, 5.057, 16.077], [2.616, 1.389, 16.81], [3.096, 9.777, 16.134], [1.232, 1.095, 13.402], [9.051, 6.575, 16.331]]}, "structure_after_r2SCAN": {"cell_angstrom": [10.5, 10.5, 29.0], "elements": "O O Si O O O O O O O Si O O O Si Si O O Si Si O O Si Si O O Si O Si Si O Si Si Si Si Si O Si Si O Si O Si O O O O O Si O O O O O O Si O O O O O O O Si O O Si O O O O O Hf O O Hf O O O O O Hf Hf Hf O Hf O O O O Hf O O O Hf O O Hf Hf O O O O O O O Hf O O O Hf Hf Hf O O O O O O O O Hf O O O Hf Hf Hf O Hf O Hf O O Hf O O O O Hf Hf Hf O O Li O O O Li Ta Ta O Ta Ta Ta O O O O O O O O O O Ta O O", "tags": "010111010010110100001001011111000111000000000101000011110111110111111000211212212211112222212211112211211212211121122121221121121222211211221221111111111111111111111111", "positions_angstrom": [[8.918, 8.432, 8.234], [3.393, 0.606, 11.907], [9.775, 1.052, 7.001], [8.035, 10.301, 9.947], [6.898, 8.046, 10.133], [5.708, 0.714, 10.89], [4.837, 8.443, 7.832], [9.557, 6.722, 12.979], [6.283, 1.078, 8.448], [0.777, 1.049, 6.414], [6.312, 7.989, 11.677], [5.702, 6.305, 5.404], [0.454, 0.339, 10.926], [4.805, 6.484, 9.779], [7.134, 6.383, 6.276], [2.888, 0.755, 13.403], [3.78, 4.45, 5.149], [2.109, 9.531, 5.289], [1.842, 8.138, 6.13], [5.511, 2.351, 7.803], [6.342, 7.632, 15.453], [2.535, 3.349, 7.103], [4.111, 5.93, 5.8], [8.805, 3.468, 10.278], [6.579, 3.515, 7.58], [3.234, 9.909, 14.188], [0.438, 1.485, 9.776], [3.353, 5.576, 11.719], [9.174, 8.152, 12.32], [8.31, 8.726, 9.683], [4.159, 5.885, 7.424], [8.142, 3.76, 7.302], [2.794, 3.078, 8.672], [10.462, 0.275, 12.454], [2.121, 4.644, 11.266], [9.947, 5.288, 12.306], [8.94, 2.442, 6.701], [2.239, 0.499, 5.987], [9.228, 8.556, 6.644], [8.087, 7.658, 5.874], [5.133, 6.892, 8.267], [8.111, 5.044, 6.277], [3.501, 2.99, 5.838], [4.367, 2.756, 8.872], [4.866, 2.257, 6.328], [10.276, 2.81, 10.439], [2.849, 6.98, 5.481], [5.555, 4.15, 11.161], [3.508, 9.333, 8.162], [3.264, 0.193, 7.268], [6.653, 6.576, 7.819], [2.259, 8.384, 7.699], [7.603, 8.434, 12.589], [0.725, 5.501, 11.354], [10.264, 4.349, 13.578], [4.44, 10.24, 11.039], [0.204, 7.961, 6.187], [2.348, 4.246, 9.698], [7.672, 2.332, 10.476], [5.826, 6.54, 12.135], [5.026, 8.962, 11.827], [9.168, 1.152, 12.823], [8.663, 4.085, 8.813], [6.952, 0.989, 9.931], [3.642, 9.787, 9.703], [9.422, 8.161, 10.725], [4.905, 5.563, 11.158], [1.887, 1.801, 9.169], [8.709, 4.595, 11.465], [9.102, 10.183, 6.392], [2.8, 1.732, 5.056], [9.939, 0.973, 8.621], [10.416, 7.193, 23.368], [5.169, 9.544, 19.961], [7.371, 4.128, 17.844], [6.916, 1.945, 23.37], [1.351, 2.068, 19.378], [1.669, 3.238, 23.742], [3.416, 0.47, 21.98], [5.196, 7.045, 20.175], [10.414, 8.445, 21.784], [3.416, 1.944, 23.368], [3.636, 2.963, 16.113], [10.346, 8.466, 19.663], [8.612, 9.652, 20.113], [8.539, 5.773, 18.115], [8.666, 0.8, 23.794], [3.416, 5.721, 21.982], [6.917, 5.72, 21.982], [8.664, 8.488, 23.742], [8.666, 4.608, 22.269], [6.701, 1.254, 19.106], [10.417, 5.722, 21.978], [1.665, 0.798, 23.792], [1.862, 0.366, 18.52], [6.695, 6.742, 17.984], [1.698, 9.552, 20.158], [10.424, 3.428, 19.715], [3.416, 7.194, 23.369], [5.166, 0.798, 23.794], [1.55, 7.099, 19.422], [8.865, 8.754, 15.612], [10.415, 0.471, 21.982], [5.172, 3.915, 20.009], [8.12, 0.806, 16.456], [5.166, 6.048, 23.794], [5.146, 6.399, 16.617], [6.915, 8.444, 21.786], [10.415, 3.195, 21.788], [7.281, 2.89, 14.42], [6.81, 8.062, 19.659], [8.515, 0.39, 18.4], [6.917, 7.193, 23.369], [10.492, 4.846, 18.306], [9.904, 7.665, 17.841], [5.162, 3.239, 23.743], [8.662, 3.24, 23.744], [1.853, 3.851, 15.444], [6.916, 0.471, 21.982], [3.685, 1.202, 19.28], [8.668, 6.048, 23.794], [5.166, -0.642, 22.269], [8.636, 7.093, 19.789], [2.871, 3.913, 17.855], [3.416, 3.194, 21.784], [3.354, 3.106, 19.678], [7.035, 3.186, 19.539], [1.665, -0.642, 22.267], [1.799, 4.48, 20.146], [5.166, 4.608, 22.27], [5.165, 8.488, 23.742], [8.664, -0.641, 22.269], [6.916, 3.193, 21.786], [5.128, 9.959, 16.277], [5.149, 0.323, 18.158], [1.664, 8.489, 23.74], [9.03, 2.132, 19.169], [8.601, 4.447, 20.153], [3.416, 8.443, 21.785], [10.416, 1.944, 23.37], [3.555, 8.007, 19.703], [1.665, 4.608, 22.27], [1.665, 6.048, 23.794], [3.333, 9.29, 18.059], [6.705, 3.666, 12.451], [5.105, 2.116, 17.136], [10.444, -0.35, 18.348], [7.108, -0.046, 14.297], [6.517, 3.414, 16.255], [1.025, 3.031, 14.066], [8.352, 1.472, 14.6], [1.326, 6.299, 16.541], [10.197, 7.5, 16.046], [1.863, 5.646, 18.137], [6.966, 9.323, 15.786], [1.257, 8.805, 15.9], [10.193, 9.255, 12.95], [7.017, 9.419, 17.91], [3.238, 2.078, 14.255], [3.684, 6.456, 18.155], [1.895, 3.421, 12.329], [10.137, 2.123, 15.059], [3.772, 7.604, 15.796], [4.867, 4.578, 15.918], [2.62, 0.816, 16.694], [3.077, 9.296, 15.965], [1.221, 0.932, 13.333], [9.079, 5.99, 16.151]]}, "run_times": ["melt and quench of 2 cells with the learned potential PET-MAD, 64 runs (168 atoms): 2,199 to 11,601 s each on 4 vCPUs (AMD EPYC, Intel Xeon).", "r²SCAN relaxation, 127 runs (168 atoms): 124 to 690 s each on 16 vCPUs (AMD EPYC, Intel Xeon).", "HSE06 single point, 4 runs (168 atoms): 436 to 1,161 s each on 16 vCPUs (AMD EPYC, Intel Xeon)."]}